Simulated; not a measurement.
{"formula": "Ir3Ge7", "space_group": "Im-3m", "property": "a calculation that gave no result", "of": {"calculation": "a search for hops corrected by DFT", "settings": {"ion": "Ge", "by": "interstitial", "directions": 1}}, "method": {"name": "a search for hops corrected by DFT, for the crystal as relaxed in r²SCAN", "program": "UPET 0.3.1, and the DFT code"}, "structure": {"cell": {"a": 8.704}, "sites": [["Ir", "12e", 0.3398, 0, 0], ["Ge", "12d", 0.25, 0, 0.5], ["Ge", "16f", 0.1673, 0.1673, 0.1673]], "relaxed_in": "r²SCAN", "starting_structure": "a calculated one from the Materials Project"}, "ground_state": {"method": "r²SCAN", "program": "dft", "energy_above_hull_meV_per_atom": 10, "magnetic_order": "none"}, "notes_on_the_results": {"notes": ["No barrier is given for interstitial Ge, since DFT didn't settle the saddle in 10 steps from the learned potential's structure. The search ran in the learned potential PET-MAD, in a supercell of 80 atoms that repeats every 12.3 Å, with the crystal's lattice held. The interstitial is neutral, since the crystal is a metal. As the potential relaxes it in this supercell, without DFT, the interstitial can rest in several forms. Form A is a pair of Ge atoms 2.32 Å apart that share one Ge2 site. Form B, which is 0.05 eV higher, is a pair of Ge atoms 2.32 Å apart that share one Ge2 site. Form C, which is 0.09 eV higher, is at (0.00, 0.00, 0.00), with 8 Ge at 2.69 Å and 6 Ir at 2.93 to 2.96 Å. Form D, which is 0.40 eV higher, is a pair of Ge atoms 2.38 Å apart that share one Ge1 site. In r²SCAN, form C is the lowest, and form D is 0.05 eV higher, form A is 0.09 eV higher and form B is 0.17 eV higher. As DFT relaxed form D, an atom moved 0.8 Å, so its energy may be another form's. Energies are counted from the interstitial's lowest form, and the potential's values, in the same supercell, are in brackets. Those values, all of the potential's other figures below and the lengths of the hops come from structures that the potential relaxed and DFT didn't. The potential's figures are counted from its own lowest form, which it puts 0.09 eV below the one that is lowest in r²SCAN. The interstitial's hops calculated in r²SCAN are one from form A to form A, in which 3 atoms move together, by 1.30, 1.30 and 1.30 Å, with its saddle at 0.22 eV (0.20); one from form A to form B, in which 3 atoms move together, by 1.65, 1.30 and 1.04 Å, at 0.42 eV (0.28); one from form C to form B, in which 2 atoms move together, by 1.48 and 1.46 Å, at 0.63 eV (0.24). DFT's steps broke off before they had settled the saddle at 0.63 eV, so that energy is only the last step's, and is no result. The potential's own energies, on structures that it relaxed and DFT didn't, give 0.28 eV in this supercell. DFT has no energy for the saddle that limits the path, so none of its figures counts as a value. In the supercell the potential has 0.28 eV for the saddle that limits its own easiest path, and on the same structures, with no atom moved, a second potential, PET-OMat, has 0.16 eV.", "The remaining notes are on the crystal's structure and ground state.", "Spin–orbit coupling takes the ground state's density of states at the Fermi level from 0.07 to 0.13 per eV per atom."]}, "run_times": {"this_calculation": ["The learned potential PET-MAD, relaxations and nudged elastic bands for an interstitial's hops, then single points of the smaller cell in PET-OMat (81 atoms, at least 8 paths, minima and saddles relaxed again with 321 atoms): 6.1 min on 16 vCPUs (AMD EPYC).", "The learned potential PET-MAD, finite-difference Hessian to precondition DFT's steps, 7 runs (81 atoms): 56 s to 2.1 min each on 4 vCPUs, summing to 13 min.", "r²SCAN single point, 47 runs (81 atoms, 4×4×4 k-mesh): 87 s to 5.8 min each on 16 vCPUs (AMD EPYC), summing to 3.1 h.", "Together these used 52 vCPU-hours."]}}